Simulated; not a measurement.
{"formula": "YCu8Al4", "space_group": "I4/mmm", "property": "Bader charges", "method": {"name": "r²SCAN, with Bader's analysis of the density", "program": "our DFT code", "known_error": "In our tests on over 100 crystals, our DFT code's and VASP's mean charges of an element differed by 0.01 e in the median, and by about 0.3 e at most, in perchlorates, where our DFT code's match a calculation with all the electrons."}, "notes": ["Sites are numbered by element in the order of the structure's list, and are given only where an element's atoms differ by 0.05 e or more.", "A Bader charge is not an oxidation state: in a salt it's usually smaller, and in an alloy it also counts how the atoms share the space.", "Our own script averages the atoms' charges, and gives any maximum of the density on a bond between two like atoms of a non-metal or metalloid to those atoms.", "Electrons between the atoms, as in an electride, count as an atom's unless the density has a maximum there."], "structure": {"cell": {"a": 8.467, "c": 5.048}, "sites": [["Y", "2a", 0, 0, 0], ["Cu", "8i", 0.3526, 0, 0], ["Cu", "8j", 0.2808, 0.5, 0], ["Al", "8f", 0.25, 0.25, 0.25]], "relaxed_in": "r²SCAN", "starting_structure": "a calculated one from the Alexandria database"}, "values": {"mean_charges_e": {"Y": 1.71, "Cu": -0.82, "Al": 1.21}, "charges_of_unlike_sites_e": {"Cu1": -0.55, "Cu2": -1.08}, "mean_basin_volumes_Å3": {"Y": 14.7, "Cu": 16.3, "Al": 9.0}}, "ground_state": {"method": "r²SCAN", "program": "our DFT code", "energy_above_hull_meV_per_atom": 72, "magnetic_order": "none"}, "run_times": {"this_property": ["Our DFT code, r²SCAN single point with Bader charges (13 atoms, 500 k-points): 46 s on 4 vCPUs (Intel Xeon)."]}}